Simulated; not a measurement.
{"formula": "Y2Ru2Zn2C", "space_group": "C2/m", "property": "plasma frequency and Fermi velocity", "method": {"name": "r²SCAN", "program": "The DFT code and BoltzTraP2 26.3.1", "known_error": "In our tests on 28 metals, its plasma frequencies missed the measured ones by 13% in the median and were mostly too high, most of all in the magnets Fe and FeSn, at 1.7 and 2.6 times the measured."}, "notes": ["BoltzTraP2 interpolated the bands from 457 irreducible k-points. The sums over the Fermi surface are at 300 K, without spin–orbit coupling. The plasma frequency is Drude's, unscreened. All electrons are taken to have one mean free path λ, which isn't calculated. Correlations that make electrons heavier are left out."], "structure": {"cell": {"a": 10.753, "b": 3.804, "c": 7.166, "beta": 124.4}, "sites": [["Y", "4i", 0.4321, 0, 0.7123], ["Ru", "4i", 0.1956, 0, 0.0694], ["Zn", "4i", 0.1355, 0, 0.6666], ["C", "2a", 0, 0, 0]], "relaxed_in": "r²SCAN", "starting_structure": "a calculated one from the Alexandria database"}, "values": {"plasma_frequency_eV": 3.63, "rms_fermi_velocity_1e5_m_per_s": 4.18, "resistivity_times_mean_free_path_1e-16_ohm_m2": 16.1, "lowest_plasma_frequency_eV": 2.75, "highest_plasma_frequency_eV": 4.51, "resistivity_times_mean_free_path_along_best_axis_1e-16_ohm_m2": 10.6, "resistivity_times_mean_free_path_along_worst_axis_1e-16_ohm_m2": 26.6}, "ground_state": {"method": "r²SCAN", "program": "dft", "energy_above_hull_meV_per_atom": 0, "magnetic_order": "none"}, "notes_on_the_results": {"notes": ["The plasma frequency is 4.51 eV along b, 3.42 at 6° from c and 2.75 at 6° from the normal to the bc plane, with a root mean square of 3.63. On their own k-mesh, these sums have 0.50 states per eV and atom at the Fermi level.", "The resistivity times λ is 10.6 × 10⁻¹⁶ Ω m² along b, 18.5 at 14° from c and 26.6 at 14° from the normal to the bc plane, with a harmonic mean of 16.1."]}, "run_times": {"this_property": ["r²SCAN single point with band energies, 3 runs (7 atoms, 400 k-points): from 9 s (bands at 457 k-points) to 14 s (bands at 320 k-points) on 16 vCPUs (AMD EPYC), summing to 34 s.", "BoltzTraP2, band interpolation and Boltzmann transport, 2 runs (7 atoms, 6 bands): 5 s (186 irreducible k-points) and 6 s (457 irreducible k-points) on 4 vCPUs (AMD EPYC).", "Together these used 9.8 vCPU-minutes."]}}